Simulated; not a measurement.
{"formula": "Cs3RuO3", "space_group": "Cmcm", "property": "relaxed structure and formation energy", "method": {"name": "r²SCAN+rVV10", "program": "dft"}, "notes": ["The hull is built from a list of measured and predicted phases of these elements, in the same method. Most of those were relaxed by a learned potential and then loosely by DFT, which in a few left the potential's cell as it was.", "In our tests the cohesive energies of 22 transition metals missed by 0.4 eV per atom on average, and a compound carries its elements' errors in proportion.", "A label such as Cs1 counts that element's sites, in the structure's order.", "The formation energy is relative to bcc Cs, hcp Ru and O₂ molecules.", "Its gap is called direct or indirect in the zone of the magnetic cell, which is twice as large as the crystal's primitive cell and folds its bands.", "Without a U, the gap in r²SCAN+rVV10 of a compound with moments on an open d shell can be several times too narrow.", "The calculation leaves out spin–orbit coupling, which is strong on Ru, and can change or remove the moments, and with them the order and any gap.", "r²SCAN+rVV10 can choose the wrong magnetic order, or give one to a crystal that really has none."], "values": {"formation_energy_eV_per_atom": -1.373, "energy_above_hull_meV_per_atom": 0, "cohesive_energy_eV_per_atom": 3.88, "band_gap_eV": 0.96, "gap_is_direct": true, "least_direct_gap_eV": 0.96, "density_g_per_cm3": 5.19, "volume_Å3_per_atom": 25.06, "magnetic_order": "antiferromagnetic", "kind_of_order_is_decided_in_this_method": true, "net_moment_μB_per_formula_unit": 0.0, "dimensions_of_bonding": 3, "is_polar": false, "nearest_neighbours_Å": {"Ru–O": 1.8, "Cs–O": 2.94}, "neighbours": {"Cs1": "5 O (1 at 2.95, 2 at 3.06 and 2 at 3.22 Å) [CsO₅ square pyramid]", "Cs2": "5 O at 2.94 to 3.17 Å", "Ru": "3 O (2 at 1.80 and 1 at 1.87 Å) [RuO₃ trigonal plane]", "O1": "1 Ru at 1.87 Å and 5 Cs (2 at 2.94, 1 at 2.95 and 2 at 3.06 Å)", "O2": "1 Ru at 1.80 Å and 5 Cs at 3.06 to 3.22 Å"}, "shortest_distances_of_other_pairs_Å": {"Cs–Ru": 3.65, "Cs–Cs": 3.83}, "lowest_mixture_of_other_formulas": [{"formula": "Cs4RuO4", "space_group": "I4/m", "share_of_atoms": 0.964, "formation_energy_eV_per_atom": -1.424, "structure_is_from": "OQMD"}, {"formula": "Ru", "share_of_atoms": 0.036}], "energy_above_that_mixture_meV_per_atom": 0}, "structure": {"cell": {"a": 9.69, "b": 11.914, "c": 6.077}, "sites": [["Cs", "4c", 0, 0.1097, 0.25], ["Cs", "8g", 0.1984, 0.3882, 0.25], ["Ru", "4c", 0, 0.7047, 0.25], ["O", "4c", 0, 0.8617, 0.25], ["O", "8g", 0.1708, 0.6443, 0.25]], "relaxed_in": "r²SCAN+rVV10", "before_relaxation": {"source": "a calculated one from the Alexandria database", "space_group": "P2_1/m", "cell": {"a": 7.861, "b": 6.197, "c": 7.939, "beta": 100.74}, "sites": [["Cs", "2e", 0.0885, 0.25, 0.3126], ["Cs", "2e", 0.6161, 0.25, 0.3987], ["Cs", "2e", 0.6826, 0.25, 0.9177], ["Ru", "2e", 0.2028, 0.25, 0.7914], ["O", "2e", 0.3072, 0.25, 0.0169], ["O", "2e", 0.3619, 0.25, 0.6378], ["O", "2e", 0.9753, 0.25, 0.6862]]}}, "notes_on_the_results": {"notes": ["DFT reaches this structure both by itself and after a learned potential has taken the relaxation's first steps. No distortion of lower symmetry was looked for, except any that an order of spins or orbitals brings, so the crystal may be unstable against one.", "The crystal's relaxation began in space group P2_1/m with 14 atoms in the primitive cell, and ended within 0.03 Å of the higher symmetry of space group Cmcm.", "An estimate puts this formula's other structure higher. It rests on a stored DFT result in the DFT code's r²SCAN, shifted by a fit to the scale of the DFT code's r²SCAN+rVV10. Only the shift depends on a structure that a learned potential relaxed."], "on_the_method": {"known_error": "On compounds with a large volume per atom in our tests, it missed measured formation enthalpies by 0.06 eV per atom and volumes by 1.7% on average. Its competing phases and elements may have used any of our builds. Put on one zero, their energies agreed within 0.13 meV per atom in nine of ten, but about one magnetic run in fifty ended in another state."}}, "run_times": {"relaxation_and_ground_state": ["The learned potential PET-MAD, first guess at the structure, which DFT may not use (14 atoms): 17 s on 4 vCPUs (AMD EPYC).", "r²SCAN+rVV10 single point, 3 runs (14 atoms): from 11 s (36 k-points, light settings) to 26 s (24 k-points, spin-polarised) on 4 vCPUs (Intel Xeon), summing to 62 s.", "r²SCAN+rVV10 single point, 13 runs (spin-polarised): from 4 s (14 atoms, 36 k-points, light settings) to 24 s (14 atoms, 128 k-points) on 16 vCPUs, summing to 2.6 min.", "r²SCAN+rVV10 relaxation, 5 runs (spin-polarised): from 11 s (14 atoms, 24 k-points, 6 steps) to 43 s (28 atoms, 30 k-points, 5 steps) on 16 vCPUs, summing to 1.8 min.", "r²SCAN+rVV10 single point with band energies, 2 runs (28 atoms, 60 k-points, spin-polarised): 31 s (bands at 31 k-points) and 86 s (bands at 124 k-points) on 16 vCPUs (AMD EPYC).", "Together these used 1.8 vCPU-hours."]}}